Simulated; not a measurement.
{"material": "ZrO2 with Sc on 6.25% of the cation sites and compensating vacancies on 1.56% of the O sites, as a (001) film at +2% biaxial strain", "series": ["Fluorite oxides with 2 Sc on cation sites and 1 anion vacancy, in a cell of 32 formula units, as a (001) film at +2% strain: the host changes", "ZrO2 with 2 X on cation sites and 1 anion vacancy, in a cell of 32 formula units, as a (001) film at +2% strain: the element X changes", "ZrO2 with 2 Sc on cation sites and 1 anion vacancy, in a cell of 32 formula units, as a (001) film: the strain changes", "ZrO2 with 2n Sc on cation sites and n anion vacancies, in a cell of 32 formula units, as a (001) film at +2% strain: the number n changes"], "method": "Plane-wave PAW DFT in our DFT code, with static nuclei, in a neutral periodic cell of 32 formula units, Zr30Sc2O63. Structures were searched with the learned potential PET-MAD, which also proposed the steps, and relaxed on r²SCAN+rVV10's forces at the k-point (¼, ¼, ¼). Values in r²SCAN, PBEsol and LDA are each relaxed again in that functional, on its own lattice, and HSE06's are single points on the r²SCAN+rVV10 structures. Energies, gaps and charges are taken on four k-points that include Γ, after a search for lower electronic states, which also tries spin in the main method, and in the others if the gap is narrow. A gap is between the last filled and the first empty level there, a defect's included. The smooth cutoff is centred at 570 eV, or 510 eV in HSE06. The film is a bulk cell with no surfaces, whose plane is held at this strain from the same composition's stress-free polar phase (positive is tensile). It can stretch and shear out of that plane. The polar phase's long axis is a, its polar and spacer layers alternate along b, and its polar axis is c. Space groups are those of the pure oxides. Each phase was tested for a plateau by relaxing its atoms further, towards 0.001 eV/Å, and then its cell if they moved, and any fall of over 0.5 meV per formula unit was kept. The cations are in one fixed quasi-random arrangement. Coordinations are Hoppe's effective ones, with their weighted bond lengths. PET-MAD tried each compensating vacancy or guest anion on each site in turn, separately in each stress-free phase. The search for the tetragonal phase leans against forms in which Hf and Zr lose their eighth bond, and of two searches for a sevenfold phase, one that keeps it whole is preferred to one that half collapses. Each rival phase is clamped to the same plane, in the lowest of the orientations that fit it best. The polar phase has the film's named orientation, and is listed again in its own lowest one, which is the fair match for its rivals. Lattices are in the first one's axes. The orientations that are tried follow the pure phase's shape and symmetry, so with dopants or vacancies an untried one can lie lower. The other methods keep the main one's orientations, which needn't be their lowest, as the functionals differ in how far they favour a denser one. A phase that wasn't found may last in an orientation that fits less well. Two cells' levels are lined up by the mean electrostatic potential at their O atoms. There is no vibrational, surface or interface energy.", "known_errors": ["The checks against measurements give mean differences, for r²SCAN+rVV10 unless another method is named. Our marks were set beforehand. A value's is in brackets, and changes between compositions or stresses have to be within 50% of their size, with 80% going the right way.", "The polar phase's lattice constants, against measured ones of HfO2 with Ce, Y or Zr and of ZrO2: 0.6% off on 16 values (mark 1%). This met our marks.", "The HSE06 gap, against a film of Hf0.5Zr0.5O2: 6% too high on 1 value (mark 10%). This met our marks.", "The tetragonal phase's energy over the monoclinic's at 0 K, against the heats of that change in hot HfO2 and ZrO2: 28% too high on 2 values (mark 30%); the change is 98% off. This missed our marks.", "Whether the dopants with which one lab found a high remanent polarisation (Y, La, Sr, Ba, Nd, Sm and Er) favour polar over monoclinic HfO2, at 6.25%, more than those with a low one (Al, Ga, In, Mg, Co and Ni): 42 of 42 pairs go the right way. This met our marks. The order within either group wasn't tested.", "Which way HfO2's phases move with more Y, Sr, Ba, Mg or Ce, against experiment: 5 of 6 go the right way. This met our marks. The wrong one is Mg's.", "Other dopants weren't checked, nor the effects of vacancies or strain.", "VASP's r²SCAN+rVV10 differs by 6% on 23 energies (of 36 meV per formula unit on average).", "In undoped crystals, on 33 energies (of 47 meV per formula unit on average), the differences from the RPA are 6% for r²SCAN+rVV10, 33% for r²SCAN, 13% for PBEsol, 35% for LDA and 50% for HSE06.", "A doped cell's stress-free phases are searched twice, the second time harder. So a lower form may remain.", "Another quasi-random arrangement of the dopants changed 84 energies between phases by 24% on average, and 28 meV per formula unit at most."], "energy_over_the_polar_phase_meV_per_formula_unit": {"monoclinic (P2₁/c)": {"r²SCAN+rVV10": -66.3, "r²SCAN": -81.7, "PBEsol": -82.9, "LDA": -71.8, "HSE06": -99.0, "methods_agree_on_the_sign": "yes"}, "antipolar orthorhombic (Pbca)": {"r²SCAN+rVV10": -19.4, "r²SCAN": -13.2, "PBEsol": -17.0, "LDA": -21.0, "HSE06": -9.8, "methods_agree_on_the_sign": "yes"}, "best-oriented polar": {"r²SCAN+rVV10": -13.7, "r²SCAN": -13.6, "PBEsol": -12.6, "LDA": -12.3, "HSE06": -14.4, "methods_agree_on_the_sign": "yes"}}, "lowest_of_these": {"r²SCAN+rVV10": "monoclinic", "r²SCAN": "monoclinic", "PBEsol": "monoclinic", "LDA": "monoclinic", "HSE06": "monoclinic"}, "changes": {"from": "ZrO2 with Sc on 6.25% of the cation sites and compensating vacancies on 1.56% of the O sites, as a (001) film at 0% biaxial strain", "the monoclinic (P2₁/c) phase's energy over that of the polar phase in the film's named orientation, in meV per formula unit": {"r²SCAN+rVV10": -36.5, "r²SCAN": -38.8, "PBEsol": -36.9, "LDA": -37.5, "HSE06": -45.8, "methods_agree_on_the_sign": "yes"}, "the antipolar orthorhombic (Pbca) phase's energy over that of the polar phase in the film's named orientation, in meV per formula unit": {"r²SCAN+rVV10": -10.5, "r²SCAN": -8.1, "PBEsol": -10.2, "LDA": -12.0, "HSE06": -7.0, "methods_agree_on_the_sign": "yes"}, "the best-oriented polar phase's energy over that of the polar phase in the film's named orientation, in meV per formula unit": {"r²SCAN+rVV10": -13.7, "r²SCAN": -13.6, "PBEsol": -12.6, "LDA": -12.3, "HSE06": -14.4, "methods_agree_on_the_sign": "yes"}, "the polar phase's gap, in eV": {"r²SCAN+rVV10": 0.0, "r²SCAN": 0.01, "PBEsol": 0.01, "LDA": -0.01, "HSE06": 0.0, "methods_agree_on_the_sign": "too close to tell"}, "the polar phase's last filled and first empty levels, in eV": {"HSE06": [-0.04, -0.04]}}, "phases": {"polar orthorhombic (Pca2₁)": {"search": "PET-MAD relaxed 17 starts, of which 17 kept this phase, and r²SCAN+rVV10 refined 1.", "r²SCAN+rVV10": {"a_b_c_A": [5.365, 5.161, 5.035], "angles_deg": [89.9, 89.8, 90.0], "volume_per_cation_site_A3": 34.86, "by_element": {"Sc": {"coordination": 6.0, "bond_A": 2.147, "bader_charge_e": 2.12}, "Zr": {"coordination": 6.5, "bond_A": 2.153, "bader_charge_e": 2.69}, "O": {"coordination": 3.3, "bond_A": 2.153, "bader_charge_e": -1.35}}, "mean_anion_shifts_from_fluorite_A": {"tetragonal_along_a": 0.37, "polar_along_c": 0.249, "antipolar_along_c": 0.251}, "mean_stress_in_the_plane_GPa": 7.8, "rms_shift_from_the_pure_phase_A": 0.1}, "r²SCAN": {"a_b_c_A": [5.382, 5.172, 5.052], "angles_deg": [89.9, 89.8, 90.0]}, "PBEsol": {"a_b_c_A": [5.351, 5.151, 5.02], "angles_deg": [89.8, 89.8, 90.0]}, "LDA": {"a_b_c_A": [5.305, 5.115, 4.975], "angles_deg": [89.8, 89.8, 90.0]}, "gap_eV": {"r²SCAN+rVV10": 3.79, "r²SCAN": 3.87, "PBEsol": 3.41, "LDA": 3.36, "HSE06": 4.92}, "lowest_sites_found": [{"what": "anion vacancy", "bonded_sites": ["Sc", "Zr", "Zr"], "nearest_dopant_A": 2.1}]}, "monoclinic (P2₁/c)": {"search": "PET-MAD relaxed 20 starts, of which 20 kept this phase, and r²SCAN+rVV10 refined 2.", "r²SCAN+rVV10": {"a_b_c_A": [5.365, 5.161, 5.155], "angles_deg": [89.8, 99.6, 90.0], "volume_per_cation_site_A3": 35.19, "by_element": {"Sc": {"coordination": 6.2, "bond_A": 2.127, "bader_charge_e": 2.11}, "Zr": {"coordination": 6.6, "bond_A": 2.137, "bader_charge_e": 2.68}, "O": {"coordination": 3.4, "bond_A": 2.139, "bader_charge_e": -1.34}}, "mean_stress_in_the_plane_GPa": 0.1}, "r²SCAN": {"a_b_c_A": [5.382, 5.172, 5.167], "angles_deg": [89.8, 99.6, 90.0]}, "PBEsol": {"a_b_c_A": [5.351, 5.151, 5.147], "angles_deg": [89.8, 99.9, 90.0]}, "LDA": {"a_b_c_A": [5.305, 5.115, 5.108], "angles_deg": [89.8, 99.9, 90.0]}, "gap_eV": {"r²SCAN+rVV10": 3.82, "r²SCAN": 3.89, "PBEsol": 3.43, "LDA": 3.37, "HSE06": 4.93}, "last_filled_and_first_empty_levels'_shifts_from_the_polar_phase_eV": {"HSE06": [0.07, 0.08]}, "lowest_sites_found": [{"what": "anion vacancy", "bonded_sites": ["Sc", "Zr", "Zr"], "nearest_dopant_A": 2.0}]}, "antipolar orthorhombic (Pbca)": {"search": "PET-MAD relaxed 18 starts, of which 18 kept this phase, and r²SCAN+rVV10 refined 1.", "r²SCAN+rVV10": {"a_b_c_A": [5.365, 5.161, 4.956], "angles_deg": [89.8, 90.4, 90.0], "volume_per_cation_site_A3": 34.31, "by_element": {"Sc": {"coordination": 6.3, "bond_A": 2.16, "bader_charge_e": 2.12}, "Zr": {"coordination": 6.7, "bond_A": 2.158, "bader_charge_e": 2.69}, "O": {"coordination": 3.4, "bond_A": 2.156, "bader_charge_e": -1.35}}, "mean_stress_in_the_plane_GPa": 6.6}, "r²SCAN": {"a_b_c_A": [5.382, 5.172, 4.97], "angles_deg": [89.8, 90.4, 90.0]}, "PBEsol": {"a_b_c_A": [5.351, 5.151, 4.945], "angles_deg": [89.8, 90.4, 90.0]}, "LDA": {"a_b_c_A": [5.305, 5.115, 4.908], "angles_deg": [89.8, 90.4, 90.0]}, "gap_eV": {"r²SCAN+rVV10": 3.87, "r²SCAN": 3.95, "PBEsol": 3.49, "LDA": 3.45, "HSE06": 5.02}, "last_filled_and_first_empty_levels'_shifts_from_the_polar_phase_eV": {"HSE06": [-0.1, 0.0]}, "lowest_sites_found": [{"what": "anion vacancy", "bonded_sites": ["Sc", "Zr", "Zr"], "nearest_dopant_A": 2.0}]}, "tetragonal (P4₂/nmc)": {"search": "PET-MAD relaxed 1 start, of which 0 kept this phase, and r²SCAN+rVV10 refined 1.", "not_found": "In r²SCAN+rVV10 it relaxed to a structure nearer to the monoclinic phase. It ended 0.09 Å rms from the pure monoclinic phase, with 0 atoms over 0.7 Å from its sites, and 10% of the way to the tetragonal phase. That end lies at -66.6 meV per formula unit from the polar phase."}, "best-oriented polar": {"search": "PET-MAD relaxed 18 starts, of which 18 kept this phase, and r²SCAN+rVV10 refined 2.", "r²SCAN+rVV10": {"a_b_c_A": [5.365, 5.161, 5.002], "angles_deg": [89.8, 90.3, 90.0], "volume_per_cation_site_A3": 34.63, "by_element": {"Sc": {"coordination": 6.0, "bond_A": 2.146, "bader_charge_e": 2.12}, "Zr": {"coordination": 6.5, "bond_A": 2.15, "bader_charge_e": 2.69}, "O": {"coordination": 3.3, "bond_A": 2.15, "bader_charge_e": -1.35}}, "mean_stress_in_the_plane_GPa": 5.7}, "r²SCAN": {"a_b_c_A": [5.382, 5.172, 5.016], "angles_deg": [89.9, 90.3, 90.0]}, "PBEsol": {"a_b_c_A": [5.351, 5.151, 4.989], "angles_deg": [89.8, 90.3, 90.0]}, "LDA": {"a_b_c_A": [5.305, 5.115, 4.949], "angles_deg": [89.8, 90.3, 90.0]}, "gap_eV": {"r²SCAN+rVV10": 3.83, "r²SCAN": 3.91, "PBEsol": 3.45, "LDA": 3.41, "HSE06": 4.97}, "last_filled_and_first_empty_levels'_shifts_from_the_polar_phase_eV": {"HSE06": [-0.01, 0.04]}}, "non-polar orthorhombic (Pbcn)": {"not_found": "It wasn't found without stress, so it wasn't tried as a film."}}, "r²SCAN+rVV10_structure_of_the_polar_phase": {"cell_A": [[10.731, 0.0, 0.0], [0.0, 10.322, 0.0], [0.036, 0.026, 10.07]], "fractional_positions": {"Sc": "0.0160 0.0037 0.0036; 0.2214 0.5303 0.2629", "Zr": "0.0152 0.0086 0.4972; 0.9870 0.2436 0.2454; 0.9844 0.2412 0.7505; 0.0176 0.5065 0.0030; 0.0148 0.5056 0.5024; 0.9837 0.7457 0.2472; 0.9847 0.7435 0.7536; 0.2334 0.0097 0.2502; 0.2315 0.0034 0.7466; 0.2568 0.2311 0.9812; 0.2644 0.2442 0.4983; 0.2357 0.5069 0.7492; 0.2632 0.7430 0.9993; 0.2648 0.7446 0.5022; 0.5142 0.0065 0.0032; 0.5156 0.0033 0.5030; 0.5026 0.2356 0.2584; 0.4870 0.2421 0.7498; 0.5120 0.5078 0.9977; 0.5120 0.5085 0.4968; 0.4828 0.7412 0.2484; 0.4858 0.7417 0.7504; 0.7410 0.0054 0.2499; 0.7359 0.0079 0.7525; 0.7668 0.2425 0.9997; 0.7681 0.2430 0.5005; 0.7344 0.5099 0.2489; 0.7350 0.5077 0.7493; 0.7662 0.7422 0.9973; 0.7663 0.7431 0.5012", "O": "0.1434 0.1460 0.1242; 0.1130 0.1439 0.3731; 0.1383 0.1401 0.6224; 0.1138 0.1405 0.8713; 0.0832 0.4045 0.1742; 0.1806 0.4087 0.4288; 0.0681 0.4063 0.6779; 0.1833 0.4050 0.9261; 0.1314 0.6517 0.1262; 0.1085 0.6455 0.3782; 0.1403 0.6401 0.6265; 0.1116 0.6369 0.8757; 0.0680 0.9119 0.1833; 0.1846 0.9109 0.4279; 0.0680 0.9051 0.6729; 0.1810 0.9035 0.9222; 0.3887 0.1399 0.1224; 0.3658 0.1101 0.3724; 0.3908 0.1115 0.6230; 0.3615 0.1021 0.8716; 0.4243 0.3490 0.4101; 0.3187 0.3420 0.6749; 0.4250 0.3438 0.9274; 0.3839 0.6062 0.1256; 0.3601 0.6162 0.3764; 0.3891 0.6084 0.6253; 0.3612 0.6104 0.8741; 0.3209 0.8505 0.1720; 0.4332 0.8436 0.4267; 0.3205 0.8429 0.6763; 0.4339 0.8420 0.9280; 0.6436 0.1396 0.1287; 0.6178 0.1373 0.3802; 0.6407 0.1415 0.6284; 0.6082 0.1406 0.8790; 0.5590 0.4042 0.1723; 0.6764 0.4010 0.4199; 0.5670 0.4051 0.6715; 0.6789 0.4052 0.9234; 0.6354 0.6406 0.1240; 0.6094 0.6392 0.3735; 0.6382 0.6393 0.6232; 0.6120 0.6407 0.8736; 0.5657 0.9116 0.1808; 0.6839 0.9060 0.4277; 0.5684 0.9064 0.6779; 0.6797 0.9086 0.9298; 0.8902 0.1112 0.1239; 0.8645 0.1098 0.3744; 0.8897 0.1092 0.6239; 0.8579 0.1144 0.8717; 0.8201 0.3468 0.1752; 0.9314 0.3443 0.4240; 0.8196 0.3453 0.6738; 0.9331 0.3437 0.9273; 0.8865 0.6073 0.1249; 0.8588 0.6088 0.3749; 0.8895 0.6109 0.6258; 0.8606 0.6073 0.8746; 0.8165 0.8405 0.1763; 0.9316 0.8443 0.4262; 0.8172 0.8429 0.6786; 0.9297 0.8410 0.9275"}}, "run_times": ["one phase's search with PET-MAD, and its r²SCAN+rVV10 relaxations in our DFT code, 10 runs (95 atoms): 505 to 3,113 s each on 4 vCPUs (AMD EPYC).", "tighter r²SCAN+rVV10 relaxations of the phases in our DFT code, 5 runs (95 atoms): 75 to 148 s each on 8 vCPUs (AMD EPYC, Intel Xeon).", "one phase's r²SCAN+rVV10 relaxations in our DFT code as a clamped film, with starts and steps from PET-MAD, 5 runs (95 atoms): 145 to 431 s each on 8 vCPUs (AMD EPYC, Intel Xeon).", "r²SCAN+rVV10 single points in our DFT code, with a search for lower electronic states and Bader charges (95 atoms): 1,381 s on 8 vCPUs (AMD EPYC 9755).", "the phases, bands and saddle relaxed again in r²SCAN, in our DFT code, with steps from PET-MAD (95 atoms): 3,665 s on 8 vCPUs (AMD EPYC).", "tighter r²SCAN relaxations of the phases in our DFT code (95 atoms): 281 s on 8 vCPUs (Intel Xeon).", "r²SCAN single points in our DFT code, with a search for lower electronic states (95 atoms): 708 s on 8 vCPUs (AMD EPYC 9755).", "the phases, bands and saddle relaxed again in PBEsol, in our DFT code, with steps from PET-MAD (95 atoms): 5,186 s on 8 vCPUs (Intel Xeon).", "tighter PBEsol relaxations of the phases in our DFT code (95 atoms): 388 s on 8 vCPUs (Intel Xeon).", "PBEsol single points in our DFT code, with a search for lower electronic states (95 atoms): 360 s on 8 vCPUs (Intel Xeon).", "the phases, bands and saddle relaxed again in LDA, in our DFT code, with steps from PET-MAD (95 atoms): 6,542 s on 8 vCPUs (Intel Xeon).", "tighter LDA relaxations of the phases in our DFT code (95 atoms): 266 s on 8 vCPUs (Intel Xeon).", "LDA single points in our DFT code, with a search for lower electronic states (95 atoms): 186 s on 8 vCPUs (Intel Xeon).", "HSE06 single points in our DFT code, with a search for lower electronic states (95 atoms): 2,265 s on 16 vCPUs (AMD EPYC).", "HSE06 single points in our DFT code, with a search for lower electronic states, 2 runs (95 atoms): 16 to 60 s each on one H100."]}